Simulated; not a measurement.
{"formula": "K3Lu(PO4)2", "space_group": "P2_1/m", "property": "band gap", "method": {"name": "HSE06, without phonons or spin–orbit coupling, but for the values that name the coupling", "program": "dft"}, "notes": ["Coordinates of k are in the reciprocal axes of the conventional cell."], "values": {"band_gap_eV": 6.87, "gap_type": "direct", "valence_top_at": "Γ", "conduction_bottom_at": "Γ", "least_direct_gap_eV": 6.87, "band_gap_with_spin_orbit_eV": 6.87}, "structure": {"cell": {"a": 7.679, "b": 5.605, "c": 9.391, "beta": 92.07}, "sites": [["K", "2e", 0.0012, 0.25, 0.2048], ["K", "2e", 0.2801, 0.25, 0.9223], ["K", "2e", 0.8128, 0.25, 0.5775], ["Lu", "2e", 0.5246, 0.25, 0.2657], ["P", "2e", 0.2825, 0.25, 0.571], ["P", "2e", 0.7275, 0.25, 0.9021], ["O", "2e", 0.1232, 0.25, 0.4705], ["O", "2e", 0.4482, 0.25, 0.4835], ["O", "2e", 0.6645, 0.25, 0.0571], ["O", "2e", 0.9257, 0.25, 0.8994], ["O", "4f", 0.2828, 0.0262, 0.6693], ["O", "4f", 0.3454, 0.5241, 0.1749]], "relaxed_in": "r²SCAN", "starting_structure": "a calculated one from the Materials Project"}, "ground_state": {"method": "r²SCAN", "program": "dft", "energy_above_hull_meV_per_atom": 0, "band_gap_eV": 5.82, "magnetic_order": "none"}, "notes_on_the_results": {"notes": ["The valence bands are as high at the zone-boundary point k = (0, 0, 0.5), to within 0.01 eV.", "Spin–orbit coupling doesn't change the gap in r²SCAN on this structure, and so is taken not to change HSE06's."], "on_the_method": {"known_error": "In our tests on 19 crystals other than halides to which it gave over 6 eV, HSE06 missed the measured gap, mostly an edge of absorption, by 0.65 eV on average, and was usually too narrow."}}, "run_times": {"this_property": ["HSE06 single point with band energies (28 atoms, 18 k-points, bands at 6 k-points): 46 s on 16 vCPUs (Intel Xeon).", "r²SCAN+SOC single point with band energies (28 atoms, 24 k-points, with a search for the band edges over many further k-points): 37 s on 16 vCPUs (AMD EPYC).", "Together these used 22 vCPU-minutes.", "Of these, the runs added for a study of the band edges with spin–orbit coupling (methods run: r²SCAN+SOC) used 9.9 vCPU-minutes.", "A calculation may also rest on runs that weren't added for it."]}}